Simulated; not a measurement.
{"formula": "Sr4TiMo3O12", "space_group": "P2/m", "property": "band gap", "method": {"name": "HSE06, without phonons or spin–orbit coupling", "program": "dft", "known_error": "In our one test on a magnet of a 4d or 5d metal HSE06's gap was about 2 eV wider than the measured one, and in 44 magnetic insulators of 3d metals it missed by 0.7 eV on average."}, "notes": ["An atomic sphere holds only a third to three quarters of a 4d or 5d ion's spin.", "The remaining notes are on the crystal's structure and ground state.", "The gap in r²SCAN+U may be too narrow, but a U on Mo or W can also open a gap in a crystal that is really a metal.", "r²SCAN+U can choose the wrong magnetic order, or give one to a crystal that really has none.", "With a U, an order of the d orbitals can distort a crystal far more than it really does."], "caution": "Some of these results are doubtful; see the notes after them.", "values": {"band_gap_eV": 1.07, "gap_type": null, "least_direct_gap_eV": null, "sizes_of_the_largest_moments_within_atomic_spheres_μB": {"Mo": 0.97}}, "structure": {"cell": {"a": 5.598, "b": 8.019, "c": 5.617, "beta": 90.25}, "sites": [["Sr", "2i", 0, 0.2422, 0], ["Sr", "2l", 0.5, 0.2427, 0.5], ["Ti", "1c", 0, 0, 0.5], ["Mo", "1d", 0.5, 0, 0], ["Mo", "1e", 0.5, 0.5, 0], ["Mo", "1f", 0, 0.5, 0.5], ["O", "2j", 0.5, 0.2492, 0], ["O", "2k", 0, 0.2423, 0.5], ["O", "2m", 0.2191, 0, 0.2196], ["O", "2m", 0.2738, 0, 0.7116], ["O", "2n", 0.2112, 0.5, 0.7894], ["O", "2n", 0.2857, 0.5, 0.2948]], "relaxed_in": "r²SCAN+U (U = 1.4 eV on Ti and 2.7 eV on Mo)", "starting_structure": "a guess, made by putting other elements into another crystal's structure, and relaxing or resizing it with learned potentials"}, "ground_state": {"method": "r²SCAN+U", "program": "dft", "energy_above_hull_meV_per_atom": 1, "band_gap_eV": 1.01, "magnetic_order": "antiferromagnetic"}, "notes_on_the_results": {"notes": ["Those differ slightly, which adds to the error of any difference between the runs, and can by itself fail a check.", "Whether the gap is direct is left open, since the calculated cell, of 40 atoms, is nearly 4 copies of a smaller one, whose bands it folds together.", "HSE06 can hold up moments and open a false gap in a compound of a 4d or 5d metal that is really a metal, as many ruthenates and molybdates are.", "The remaining notes are on the crystal's structure and ground state.", "The crystal's structure is within 0.1 Å of space group P4/m.", "The crystal's relaxation began in space group P4/mmm with 20 atoms in the primitive cell, and didn't keep that symmetry."]}, "run_times": {"this_property": ["HSE06 single point with band energies, 2 runs (40 atoms, 3×3×3 k-mesh, bands at 9 k-points, spin-polarised): 80 to 95 s each on 32 vCPUs (AMD EPYC).", "PBEsol+U single point, 2 runs (40 atoms, 8 k-points, spin-polarised): 24 to 25 s each on 4 vCPUs (AMD EPYC).", "PBEsol+U search for the lowest filling of the orbitals (40 atoms, 8 k-points, spin-polarised, light settings): 11 min on 4 vCPUs (AMD EPYC).", "PBEsol+U single point, 3 runs (40 atoms, 8 k-points, spin-polarised): 18 to 25 s each on 4 vCPUs (AMD EPYC), summing to 62 s.", "Together these used 2.4 vCPU-hours."]}}